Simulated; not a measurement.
{"formula": "Sc3Pd2In", "space_group": "P4/mmm", "property": "orbital make-up of the electronic states", "method": {"name": "r²SCAN, with Löwdin's projections of the states", "program": "our DFT code", "known_error": "In our tests on 61 crystals, our DFT code and VASP agreed within 0.05 eV on a centre and 1 point on a share nine times in ten, but another choice of orbitals often changes a share by 10 to 60% of itself, and typically moves a centre by 0.1 eV, or by 0.3 for an early metal's d and 0.7 for a metal's p."}, "notes": ["Our DFT code projects the states on free atoms' orbitals, made orthogonal by Löwdin's method, and our own script averages over energy, so counts and shares are approximate.", "A shell's centre is the mean energy of the middle 80% of its filled states, over all its element's atoms, and its marks are the means around their 10% and 90% points. Its count includes its share of the bonds, so a formally empty shell has one too.", "Energies are from the Fermi level, and states are counted down to −12 eV, or −17 for Sc 3d, In 5s and In 5p. A shell may have gaps between its marks, so its centre is a mean and needn't be a level. Weight in a distant band can pull a mark far out, and the centre too.", "Densities of states are of both spins, and are converged to about 5%, except beside narrow peaks and in dips. Those at the Fermi level are averaged over about 0.1 eV, so beside a steep edge they take in its tail.", "The rest of the states lies in shells that aren't named, such as most elements' outer s, or in no orbital, as between the atoms. Most metals' empty p shells aren't projected on, so their neighbours' counts and shares take in part of that weight.", "The d shell of Sc is wide enough to take in part of the neighbours' states, so its weight in the filled states and at the Fermi level can be too high.", "These states are calculated without spin–orbit coupling, which would split In 5p."], "values": {"filled_shells": {"Sc 3d": {"electrons_per_atom": 1.8, "centre_eV": -2.2, "lower_mark_eV": -4.5, "upper_mark_eV": -0.3}, "Pd 4d": {"electrons_per_atom": 9.3, "centre_eV": -3.69, "lower_mark_eV": -4.5, "upper_mark_eV": -2.6}, "In 5s": {"electrons_per_atom": 1.2, "centre_eV": -5.9, "lower_mark_eV": -8.1, "upper_mark_eV": -2.6}, "In 5p": {"electrons_per_atom": 2.5, "centre_eV": -2.53, "lower_mark_eV": -6.0, "upper_mark_eV": -0.6}}, "states_at_the_fermi_level_per_eV_per_atom": 0.59, "mean_states_per_eV_per_atom_in_ranges_from_the_fermi_level": {"−1.5 to 0 eV": 0.52, "−0.3 to 0 eV": 0.57, "0 to 0.3 eV": 0.7, "0 to 1.5 eV": 1.15}, "shares_at_the_fermi_level_percent": {"Sc 3d": 61, "Pd 4d": 11, "In 5p": 9, "In 5s": 1, "the rest": 18}, "states_at_the_fermi_level_per_eV_per_atom_of_its_element": {"Sc 3d": 0.73, "Pd 4d": 0.19, "In 5s": 0.03, "In 5p": 0.31}}, "structure": {"cell": {"a": 3.316, "c": 10.605}, "sites": [["Sc", "1a", 0, 0, 0], ["Sc", "2g", 0, 0, 0.3069], ["Pd", "2h", 0.5, 0.5, 0.1582], ["In", "1d", 0.5, 0.5, 0.5]], "relaxed_in": "r²SCAN", "starting_structure": "a calculated one from the Alexandria database"}, "ground_state": {"method": "r²SCAN", "program": "our DFT code", "energy_above_hull_meV_per_atom": 20, "magnetic_order": "none"}, "notes_on_the_results": {"notes": ["Within 1.5 eV of the Fermi level the density of states, per eV and atom and averaged over about 0.1 eV, is highest (1.73) at +1.40 eV. Within 1.5 eV of the Fermi level it is lowest (0.41) at −1.20 eV."]}, "run_times": {"this_property": ["Our DFT code, r²SCAN single point with density of states (6 atoms, 484 k-points, 2,800-point k-mesh for the density of states): 37 s on 4 vCPUs (AMD EPYC)."]}}